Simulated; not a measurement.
{"formula": "CuRhS2", "space_group": "R-3m", "property": "Seebeck coefficient against doping and temperature", "of": {"carriers": "electrons"}, "method": {"name": "Boltzmann equation at a constant relaxation time, on HSE06's bands with spin–orbit coupling, as our own script fitted them to its levels and r²SCAN's", "program": "The DFT code and BoltzTraP2 26.3.1", "known_error": "In our tests on 16 doped crystals with gaps under 1 eV in r²SCAN, it missed 66 measured coefficients by 20 μV/K in the median, and nine in ten by under 70."}, "notes": ["BoltzTraP2 interpolated the bands from 521 k-points that symmetry leaves distinct, and misses further points near the edges by about 1 meV.", "Each mass is that of one parabolic band with as many electrons and the same conductivity or Seebeck coefficient.", "The values without an axis are for grains of all orientations side by side.", "While one sign of carrier conducts, the coefficient depends on how the relaxation time changes with energy, and not on its length. The second set of values has scattering in proportion to the density of states, which in doped crystals missed measurements by more, nearly always falling short, and sometimes had the wrong sign.", "Doping only moves the Fermi level in the static crystal's bands, which is crude at 10²¹ per cm³. Phonon drag and polarons are left out, and whether the crystal can be so doped or so heated isn't calculated.", "The remaining notes are on the crystal's structure and ground state.", "r²SCAN puts Cu's and Ag's filled d levels too high, so such a compound's gap is typically 0.6 to 1.1 eV too narrow, and can close."], "caution": "Some of these results are doubtful; see the notes after them.", "structure": {"cell": {"a": 3.55, "c": 19.954}, "sites": [["Cu", "3a", 0, 0, 0], ["Rh", "3b", 0, 0, 0.5], ["S", "6c", 0, 0, 0.1068]], "relaxed_in": "r²SCAN", "starting_structure": "a calculated one from the Alexandria database"}, "values": {"net_doping_per_cm3": [1e+18, 1e+19, 1e+20, 1e+21], "seebeck_coefficient_microvolt_per_K": {"300 K": [-520, -323, -145, -43], "600 K": [-616, -419, -228, -90], "900 K": [-680, -482, -289, -132]}, "seebeck_coefficient_with_scattering_by_density_of_states_microvolt_per_K": {"300 K": [-466, -272, -103, -10], "600 K": [-558, -360, -173, -27], "900 K": [-610, -412, -219, -55]}, "seebeck_coefficient_by_axis_microvolt_per_K": {"a": {"300 K": [-520, -323, -145, -43], "600 K": [-616, -419, -229, -92], "900 K": [-681, -484, -290, -135]}, "c": {"300 K": [-519, -323, -145, -42], "600 K": [-616, -418, -228, -87], "900 K": [-678, -480, -286, -127]}}, "conductivity_over_relaxation_time_1e18_per_ohm_m_s": {"300 K": [0.077, 0.77, 7.5, 66], "600 K": [0.073, 0.73, 7.1, 63], "900 K": [0.068, 0.68, 6.7, 59]}, "conductivity_over_relaxation_time_by_axis_1e18_per_ohm_m_s": {"a": {"300 K": [0.074, 0.74, 7.2, 63], "600 K": [0.07, 0.7, 6.9, 61], "900 K": [0.066, 0.66, 6.5, 58]}, "c": {"300 K": [0.082, 0.82, 8.0, 70], "600 K": [0.078, 0.77, 7.6, 67], "900 K": [0.072, 0.72, 7.1, 62]}}, "undoped_seebeck_coefficient_microvolt_per_K": {"900 K": -556}, "undoped_seebeck_coefficient_with_scattering_by_density_of_states_microvolt_per_K": {"900 K": -829}, "undoped_seebeck_coefficient_by_axis_microvolt_per_K": {"a": {"900 K": -664}, "c": {"900 K": -388}}, "undoped_conductivity_over_relaxation_time_1e18_per_ohm_m_s": {"900 K": 0.0009}, "undoped_conductivity_over_relaxation_time_by_axis_1e18_per_ohm_m_s": {"a": {"900 K": 0.00082}, "c": {"900 K": 0.0011}}, "undoped_carriers_of_each_sign_per_cm3": {"900 K": 1e+16}, "fermi_level_above_the_conduction_band_bottom_eV": {"300 K": [-0.09, -0.03, 0.05, 0.26], "600 K": [-0.24, -0.12, 0.01, 0.24], "900 K": [-0.41, -0.23, -0.04, 0.21]}, "conductivity_mass_in_electron_masses": {"300 K": [0.37, 0.37, 0.38, 0.43], "600 K": [0.39, 0.39, 0.39, 0.45], "900 K": [0.42, 0.42, 0.42, 0.48]}, "seebeck_mass_in_electron_masses": {"300 K": [1.2, 1.2, 1.2, 1.4], "600 K": [1.3, 1.3, 1.3, 1.6], "900 K": [1.4, 1.4, 1.4, 1.7]}, "highest_power_factor_over_relaxation_time_1e10_W_per_m_K2_s": {"300 K": 16, "600 K": 51, "900 K": 100}, "doping_at_that_power_factor_per_cm3": {"300 K": 1e+20, "600 K": 1e+21, "900 K": 1e+21}, "seebeck_coefficient_at_that_power_factor_microvolt_per_K": {"300 K": -130, "600 K": -90, "900 K": -132}, "with_a_coefficient_of_at_least_100_microvolt_per_K": {"highest_power_factor_over_relaxation_time_1e10_W_per_m_K2_s": {"600 K": 50}, "doping_at_that_power_factor_per_cm3": {"600 K": 8e+20}, "seebeck_coefficient_at_that_power_factor_microvolt_per_K": {"600 K": -100}}, "gap_of_these_bands_eV": 1.65}, "ground_state": {"method": "r²SCAN", "program": "dft", "energy_above_hull_meV_per_atom": 47, "magnetic_order": "none"}, "notes_on_the_results": {"notes": ["The bands are r²SCAN's, corrected by a fit to HSE06's own levels at 64 k-points. Near the edges the fit misses a point that is left out of it by about 5 meV, on average.", "The bands have a gap of 1.65 eV, against a gap of 0.89 eV in r²SCAN with spin–orbit coupling.", "Within 0.3 eV of their bottom, the conduction bands have minima at a point near k = (0, 0.29, 0.91) (6 valleys). Here k is in the reciprocal axes of the conventional cell. Valleys with a barrier of under 15 meV between them count as one.", "The undoped values hang on the gap, and the coefficient above all on the assumption that electrons and holes have the same relaxation time. At 900 K they hold only for a perfect crystal, since a real one's defects can outnumber so few carriers. At 900 K the coefficient can be tens of μV/K off, since the sums count no state over 18 kT from the Fermi level. At 300 and 600 K the gap is too wide for the sums to give them.", "The highest power factor is sought among the dopings of 10¹⁷ to 10²¹ per cm³ that give the coefficient the carriers' own sign, and leave the Fermi level within 0.5 eV of the gap. At 600 and 900 K it is still rising at one of those limits. At 600 K its coefficient is under 100 μV/K in size, so the carriers' own conduction of heat would leave a poor thermoelectric."]}, "run_times": {"this_property": ["r²SCAN+SOC single point with band energies, 4 runs (4 atoms, 196 k-points): from 9 s (bands at 10 k-points) to 17 s (bands at 66 k-points) on 4 vCPUs (Intel Xeon), summing to 49 s.", "r²SCAN+SOC single point with band energies, 2 runs (4 atoms, 196 k-points): 14 s (bands at 242 k-points) and 14 s (bands at 261 k-points) on 16 vCPUs (Intel Xeon).", "Gaussian-process model of a hybrid's correction to the bands, 3 runs: 2 s each on 4 vCPUs (AMD EPYC), summing to 6 s.", "HSE06+SOC single point with band energies, 2 runs (4 atoms, 108 k-points, light settings): 46 s (bands at 28 k-points) and 72 s (bands at 20 k-points) on 16 vCPUs (Intel Xeon).", "BoltzTraP2, band interpolation and Boltzmann transport (4 atoms, 5 bands, 521 irreducible k-points): 9 s on 4 vCPUs (AMD EPYC).", "BoltzTraP2, band interpolation and search for valleys (4 atoms, 5 bands, 521 irreducible k-points): 7 s on 4 vCPUs (AMD EPYC).", "Together these used 44 vCPU-minutes."]}}